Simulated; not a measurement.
{"material": "amorphous Ti₆₉Zr₂₅La₆ oxide", "family": "optical oxide films and glasses", "design": {"base": "Ti", "second": "La", "second_percent": 6, "third": "Zr", "third_percent": 25, "fourth": null, "fourth_percent": 0}, "nominal_atomic_percent": {"La": 2.02, "O": 66.33, "Ti": 23.23, "Zr": 8.42}, "method": "The learned potential PET-MAD-S 1.6 cooled 6 melts of about 99 atoms (starting temperature 3200 to 4100 K) at 70 to 91 K/ps, with its pressure corrected to DFT's, to 45% of their starting temperature, and then to 300 K in a few ps. r²SCAN+rVV10 then relaxed each glass's atoms and volume at 0 K. Springs kept the hot anions from pairing. So fast a quench leaves more disorder than a real glass has, and the composition may really crystallise or unmix. VASP then calculated the cells in r²SCAN+rVV10 at one k-point, without spin. A cell counts as relaxed if no force is over 0.15 eV/Å. A learned potential proposes how the ions follow a strain or a field, and directions in which it slides are pinned. That can leave one cell's modulus a fifth too high. The moduli are Voigt's averages, an upper bound. Neighbours are counted within 1.32 times the cation's usual distance to its three nearest anions, and their means are over the cations. The mean bond length averages each kind of bond's median. The formation energy is from the elements' crystals and molecules, whose runs had their own cutoff and k-meshes, with no correction. The electrons' responses are plain r²SCAN's. The spectrum is of independent electrons on a finer mesh, with the empty bands raised by HSE06's shift. Tauc's line is fitted where α is 30,000 to 200,000 per cm, and no gap is given where it ends well below the cells' lowest transitions. The index is at 633 nm, from ε∞ in a finite field, with that spectrum's dispersion.", "check_against_measurements": {"summary": "Against measurements on dense films and bulk glasses of oxides and oxynitrides, this method's mean error, and its root-mean-square error in a change, were: density 1% low and 5% (45 cases); Young's modulus 18% low and 21% (29 cases); index 1% high and 3% (34 cases); dielectric constant κ 3% low and 37% (76 cases); Tauc gap 13% low and 23% (31 cases, and 1 with no value). Over amorphous materials of all sorts, they were 1% high and 2% for 50 bond lengths, and 1% high and 13% for 53 coordination numbers. No formation energy or thermal conductivity was compared.", "properties": {"density": {"bar": "met", "least_change_taken_as_resolved": "12%"}, "Young's modulus": {"bar": "missed, with an error in a change of 21% (23% among films), against a bar of 11% and 64% for predicting no change", "least_change_taken_as_resolved": "26%"}, "refractive index": {"bar": "missed, with an error in a change of 4.1% among films, against a bar of 3.5% and 19% for predicting no change", "least_change_taken_as_resolved": "7%"}, "dielectric constant κ": {"bar": "missed, with an error in a change of 37% (45% among films), against a bar of 15% and 90% for predicting no change", "least_change_taken_as_resolved": "57%"}, "Tauc gap": {"bar": "missed, with an error in a change of 23%, against a bar of 9% and 39% for predicting no change", "least_change_taken_as_resolved": "26%"}, "mean bond length": {"bar": "missed, with an error in a change of 2.7% among films, against a bar of 2% and 22% for predicting no change", "least_change_taken_as_resolved": "4%"}, "mean coordination number": {"bar": "missed, with an error in a change of 13% (15% among films), against a bar of 10% and 69% for predicting no change", "least_change_taken_as_resolved": "17%"}}}, "density_g_per_cm3": {"mean": 4.498, "standard_error": 0.038, "cells": 6}, "youngs_modulus_gpa": {"mean": 115.858, "standard_error": 2.97, "cells": 6}, "refractive_index": {"mean": 2.318, "standard_error": 0.012, "cells": 4}, "static_dielectric_constant": {"mean": 27.657, "standard_error": 1.401, "cells": 4}, "tauc_gap_ev": {"mean": 4.141, "standard_error": 0.052, "cells": 4}, "mean_coordination": {"mean": 5.95, "standard_error": 0.055, "cells": 6}, "mean_bond_length_angstrom": {"mean": 2.036, "standard_error": 0.005, "cells": 6}, "formation_energy_ev_per_atom": {"mean": -3.43, "standard_error": 0.005, "cells": 6}, "reuss_lower_bound_on_youngs_modulus_gpa": 102.421, "neighbours": {"La": {"O": {"number": 7.667, "median_distance_angstrom": 2.516}}, "O": {"La": {"number": 0.234, "median_distance_angstrom": 2.516}, "Ti": {"number": 1.926, "median_distance_angstrom": 1.927}, "Zr": {"number": 0.86, "median_distance_angstrom": 2.15}}, "Ti": {"O": {"number": 5.5, "median_distance_angstrom": 1.927}}, "Zr": {"O": {"number": 6.78, "median_distance_angstrom": 2.15}}}, "spectrum": {"note": "Near and below the gap it includes the defect states that so fast a quench leaves.", "photon_energy_ev": [3.1, 3.6, 4.1, 4.6, 5.1, 5.6, 6.1, 6.6, 7.1], "epsilon_2": [0.0, 0.0, 0.024, 0.768, 3.097, 5.161, 6.118, 6.005, 5.863]}, "notes_on_the_results": {"remarks": ["HSE06's highest filled and lowest empty levels at Γ, which may be a defect's, lie 3.91, 4.46, 4.00, 4.17 eV apart in the cells. It puts the six levels on each side of the gap 1.19 eV further apart, on average, than r²SCAN does.", "Tauc's line is fitted to the cells' mean r²SCAN spectrum of independent electrons, raised by that much, where α is 30,000 to 200,000 cm⁻¹. α first reaches 10,000 cm⁻¹ at 4.30 eV and 100,000 cm⁻¹ at 4.75 eV.", "The cells' own indices are 2.321, 2.286, 2.320, 2.345, and those cells' mean density is 4.496 g/cm³."]}, "run_times": ["melt and quench on the learned potential PET-MAD-S 1.6 (with VASP's single points, to correct its pressure), 6 runs (98 to 101 atoms): 7,456 to 11,987 s each on 4 vCPUs (AMD EPYC).", "r²SCAN+rVV10 relaxation in VASP, 6 runs (98 to 101 atoms): 386 to 1,122 s each on 16 vCPUs (AMD EPYC, Intel Xeon).", "r²SCAN response to a field in VASP, 4 runs (98 to 101 atoms): 1,603 to 4,363 s each on 16 vCPUs (AMD EPYC, Intel Xeon).", "r²SCAN+rVV10 force constants in VASP, 4 runs (98 to 101 atoms): 667 to 1,077 s each on 16 vCPUs (AMD EPYC, Intel Xeon).", "r²SCAN+rVV10 elastic constants in VASP, 6 runs (98 to 101 atoms): 1,046 to 3,351 s each on 16 vCPUs (AMD EPYC, Intel Xeon).", "HSE06 levels in VASP, 4 runs (98 to 101 atoms): 231 to 362 s each on 16 vCPUs (AMD EPYC, Intel Xeon).", "r²SCAN optical spectrum in VASP, 4 runs (98 to 101 atoms): 1,080 to 1,427 s each on 16 vCPUs (AMD EPYC)."]}